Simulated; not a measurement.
{"formula": "ZnS", "space_group": "P6_3mc", "property": "the elastic constants, and the bulk, shear and Young's moduli", "method": {"name": "small strains, starting from the crystal as relaxed in LDA", "program": "our DFT code", "run_in": "LDA", "as_run": ["Our DFT code strained the relaxed crystal, in LDA."], "in_general": "The cell is strained slightly along each independent direction, its atoms are relaxed, and the elastic constants are read from the stresses, in the ground state's own method and magnetic order. The moduli are Hill's means for a dense polycrystal at 0 K. They say how a perfect crystal gives at first, and nothing of when it yields or breaks. Our DFT code, VASP or ABINIT gives the forces and stresses, and our own scripts fit the constants to them. Outside our DFT code they also relax the atoms, and they correct VASP's stress for its cutoff."}, "notes": ["Our DFT code strained the relaxed crystal, in LDA."], "structure": {"cell": {"a": 3.739, "c": 6.141}, "sites": [["Zn", "2b", "1/3", "2/3", 0], ["S", "2b", "1/3", "2/3", 0.3739]], "relaxed_in": "LDA", "starting_structure": "a measured one from the Crystallography Open Database"}, "values": {"bulk_modulus_in_GPa": 86, "shear_modulus_in_GPa": 37, "Young's_modulus_in_GPa": 97}, "notes_on_the_results": {"notes": ["Elastic constants in GPa (atoms relaxed under strains of about 1%, x along a and y in the plane of a and b): C₁₁ = 138, C₁₂ = 65.5, C₁₃ = 51.1, C₃₃ = 164, C₄₄ = 30.6.", "A polycrystal, by Hill's mean: bulk modulus 86.1 GPa, shear modulus 36.7 GPa, Young's modulus 96.5 GPa, Poisson's ratio 0.31."]}, "run_times": {"this_calculation": ["Our DFT code, LDA relaxation in a fixed cell for the elastic constants, 4 runs (4 atoms, 320 k-points, 3 steps): 8 to 28 s each on 4 vCPUs (Intel Xeon), summing to 68 s."]}}